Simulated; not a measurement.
{"material": "amorphous Sb₂₃Se₅₁S₂₆", "family": "selector and phase-change alloys", "design": {"base": "Se", "second": "Sb", "second_percent": 23, "third": "S", "third_percent": 26, "fourth": null, "fourth_percent": 0}, "nominal_atomic_percent": {"S": 26.0, "Sb": 23.0, "Se": 51.0}, "method": "A learned potential (a NEP) made 4 melts of about 100 atoms at 1400 K. The DFT code then cooled them on r²SCAN+rVV10's own forces, from 1200 to 300 K at 14 K/ps under 0.3 GPa, at Γ, with large-core PAW datasets, a cutoff of 300 eV, a smearing of 0.15 eV, steps of 7 fs and a loose convergence of the electrons. It then relaxed the atoms and the volume at 0 K, with its usual datasets. The load was chosen to bring six trial glasses near their measured densities when a learned potential cooled them. So fast a quench leaves more disorder than a real glass has, and the composition may really crystallise or unmix. The DFT code calculated the cells in r²SCAN+rVV10 at Γ, without spin. A cell counts as relaxed if no force is over 0.15 eV/Å. A learned potential proposes how the ions follow a strain or a field, and directions in which it slides are pinned. That can leave one cell's modulus a fifth too high. The moduli are Voigt's averages, an upper bound. Neighbours are counted within 0.4 Å of the sum of their covalent radii but not across four-membered rings, and their means are over the atoms. The mean bond length averages each kind of bond's median. The formation energy is from the elements' crystals, in the same build and at the same cutoff but on their own k-meshes, with no correction. The electrons' responses are plain r²SCAN's. ε∞ and the Born charges are by perturbation theory, on a shifted 2×2×2 mesh. The spectrum is the DFT code's, of independent electrons on a 2×2×2 mesh, with the empty bands raised by HSE06's shift. Tauc's line is fitted where α is 100,000 to 400,000 per cm. The index is at 1550 nm, from that spectrum alone. The index leaves out the defects' absorption, below the Tauc gap or under 0.25 eV in r²SCAN. From that cut up to the foot of the range of Tauc's fit, or to 0.2 eV above the cut if that is higher, ε₂ is capped by a curve of Tauc's form, (1 − cut/E)², which is scaled to meet the spectrum there, so that ε₂ falls to zero with no step. That shape is a choice. The index's standard error holds the cut and the cap still. A nearly gapless cell's index can be a fifth from the others'. In plain r²SCAN the mean gap of the cells is 1.23 eV at Γ, but 1.11 eV on the spectrum's mesh, so a gap at Γ can overstate a cell's band gap.", "check_against_measurements": "None of these values has been checked against measurements.", "density_g_per_cm3": {"mean": 4.216, "standard_error": 0.043, "cells": 4}, "youngs_modulus_gpa": null, "refractive_index": {"mean": 2.712, "standard_error": 0.023, "cells": 4}, "static_dielectric_constant": {"mean": 12.068, "standard_error": 0.532, "cells": 4}, "tauc_gap_ev": {"mean": 1.658, "standard_error": 0.021, "cells": 4}, "mean_coordination": {"mean": 2.26, "standard_error": 0.013, "cells": 4}, "mean_bond_length_angstrom": {"mean": 2.459, "standard_error": 0.002, "cells": 4}, "formation_energy_ev_per_atom": {"mean": -0.06, "standard_error": 0.001, "cells": 4}, "reuss_lower_bound_on_youngs_modulus_gpa": null, "neighbours": {"S": {"S": {"number": 0.346, "median_distance_angstrom": 2.054}, "Sb": {"number": 1.067, "median_distance_angstrom": 2.487}, "Se": {"number": 0.596, "median_distance_angstrom": 2.218}}, "Sb": {"S": {"number": 1.207, "median_distance_angstrom": 2.487}, "Se": {"number": 1.859, "median_distance_angstrom": 2.624}}, "Se": {"S": {"number": 0.304, "median_distance_angstrom": 2.218}, "Sb": {"number": 0.838, "median_distance_angstrom": 2.624}, "Se": {"number": 0.882, "median_distance_angstrom": 2.36}}}, "spectrum": {"note": "Near and below the gap it includes the defect states that so fast a quench leaves. There one cell's transition can dominate, and so coarse a mesh can exaggerate it.", "photon_energy_ev": [0.7, 1.2, 1.7, 2.2, 2.7, 3.2, 3.7, 4.2, 4.7], "epsilon_2": [0.0, 0.0, 0.29, 1.904, 5.284, 7.623, 9.108, 9.39, 9.185]}, "each_cells_hse06_gap_between_levels_at_gamma_ev": [1.697, 1.906, 1.608, 1.72], "hse06_shift_of_the_spectrum_ev": 0.529, "each_cells_refractive_index": [2.689, 2.773, 2.717, 2.668], "notes_on_the_results": {"why_null": "Values of youngs_modulus_gpa and reuss_lower_bound_on_youngs_modulus_gpa that aren't known to be sound are left out.", "remarks": ["HSE06's highest filled and lowest empty levels at Γ may be a defect's.", "HSE06's shift is how much further apart it puts the six levels on each side of the gap, on average, than r²SCAN does.", "Tauc's line is fitted to the cells' mean r²SCAN spectrum of independent electrons, raised by HSE06's shift, where α is 100,000 to 400,000 cm⁻¹.", "The cells that have a spectrum have a mean density of 4.216 g/cm³.", "The index depends on the place and the shape of its cut. With a linear ramp from 0.2 eV below the cut to 0.2 eV above it, in place of the cap, it would be 2.717."]}, "run_times": ["melt and quench on a learned NEP in LAMMPS, and an anneal on PET-MAD-S 1.6, of which only 4 hot melts are used here, 6 runs (96 to 104 atoms): 662 to 1,308 s each on 4 vCPUs (AMD EPYC, Intel Xeon).", "r²SCAN+rVV10 dynamics in the DFT code, for one of a quench's four stages, 16 runs (96 to 104 atoms): 254 to 368 s each on one H100.", "r²SCAN+rVV10 relaxation, 4 runs (96 to 104 atoms): 359 to 459 s each on 8 vCPUs (Intel Xeon).", "r²SCAN optical spectrum and HSE06 levels in the DFT code, 4 runs (96 to 104 atoms): 149 to 253 s each on 16 vCPUs (Intel Xeon).", "r²SCAN+rVV10 elastic constants in the DFT code, with the ions' moves proposed by the learned potential PET-MAD-S 1.6, 4 runs (96 to 104 atoms): 339 to 573 s each on 16 vCPUs (AMD EPYC, Intel Xeon).", "r²SCAN response to a field in the DFT code, 4 runs (96 to 104 atoms): 17 to 27 s each on one H100.", "r²SCAN+rVV10 force constants in the DFT code, along moves proposed by the learned potential PET-MAD-S 1.6, 4 runs (96 to 104 atoms): 136 to 575 s each on 16 vCPUs (AMD EPYC, Intel Xeon)."]}